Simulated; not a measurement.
{"material": "amorphous SiO₂/largely crystalline HfO₂ with an oxide layer of 75% Tb and 25% Ti", "family": "dipole layers between amorphous silica and largely crystalline hafnia", "design": {"dopant": "Ti", "codopant": "Tb", "share": 75}, "added_cations_1e14_per_cm2": {"Tb": 5.44, "Ti": 1.81}, "method": "Learned potentials made this structure. NEP89 quenched the two films, and PET-MAD relaxed them, and then, with every mass set to 25 u, melted the middle of the stack at 5000 K, held it at 3200 K for 4.5 ps, cooled it to 1400 K in 9 ps and then to 100 K, and relaxed it. r²SCAN in our DFT code at 500 eV (PAW, Γ point, dipole correction) then relaxed it for up to 12 steps, towards 0.12 eV/Å. Atoms tagged 0 stayed where the potentials put them, and those tagged 2 moved as one body. The undoped stacks' and crystalline oxides' values were calculated beforehand in our DFT code, with the same PAW files. A threshold shift is the vacuum step of a blank, which is the same stack with a layer of HfO₂, less this stack's. The learned potential is poor for open 4f shells, so it melted Y in place of Tb, and only the DFT relaxation tells the two apart. There Tb is trivalent, with its 4f electrons held in the core, so their levels are left out of the gap.", "check_against_measurements": "This method missed its check: for six elements, differences between mean shifts were 0.32 V off, where 0.25 was allowed and predicting no change gives 0.44. That supports a large change's direction, and not its size. The other quantities are unchecked. No measured shift was compared for Tb. Measured with Ti alone, in other stacks: about +0.25 V for 1 nm of its oxide (Maeng et al., Applied Physics Letters 96, 082905, 2010).", "limits": "There is no silicon channel, gate metal or fixed charge, and the layer was put at the interface by hand. The potentials have no explicit long-range electrostatics. PET-MAD's energies favour large dipoles more than r²SCAN's do, so it probably exaggerates differences between layers. The slab's free faces can set its gap. The melt's height is fixed by an assumed volume for each oxide, which the added thickness mostly repeats.", "note": "This is one small glass. Its step scatters from glass to glass by 0.6 to 1.2 V, depending on the layer, so only the mean of many is a prediction. A state's shares are as our DFT code divides it among the atoms, and another division would give other shares.", "caution": "Some of these results are doubtful; see the notes after them.", "zero_of_the_shifts": "The blank only adds HfO₂ to HfO₂, which should shift nothing, yet its vacuum step lies 0.26 ± 0.05 V from that of the stack with no layer, for an unknown cause. So the zero of these shifts is unsure by about that much, and those from the blank were mostly more negative than the measured ones. This layer's mean shift is negative from the blank and positive from the stack with no layer, so the calculation doesn't show which way it moves a threshold.", "threshold_shift_of_all_cells_V": {"mean": -0.257, "standard_error": 0.068, "cells": 128, "mean_from_the_stack_with_no_layer": 0.008}, "r2SCAN": {"vacuum_step_hafnia_less_silica_eV": -1.415, "slab_gap_eV": 3.226, "highest_filled_state_shares": {"O": 0.94, "Si": 0.0, "Hf": 0.03, "Tb": 0.01, "Ti": 0.02}, "lowest_empty_state_shares": {"O": 0.23, "Si": 0.0, "Hf": 0.05, "Tb": 0.01, "Ti": 0.71}, "threshold_shift_V": -0.512, "largest_force_left_eV_per_angstrom": 0.582, "dopants": {"Tb": {"effective_coordination_number": 4.91, "oxygen_bond_angstrom": 2.228, "share_of_its_oxygens_on_Si": 0.46, "share_of_its_oxygens_on_Hf": 0.58}, "Ti": {"effective_coordination_number": 4.73, "oxygen_bond_angstrom": 1.902, "share_of_its_oxygens_on_Si": 0.1, "share_of_its_oxygens_on_Hf": 0.8}}, "Si_O_Si_bridges": 42, "oxygens_on_one_Si": 12, "O_O_bonds": 0}, "structure_from_the_learned_potentials": {"cell_angstrom": [10.5, 10.5, 29.0], "elements": "O O O O Si O O Si Si Si O O Si O O O O Si Si O O O O O Si Si O Si O O O O O Si Si Si O Si Si Si Si O O O O O O Si O O O O O O O O O O Si Si Si O O Si O O Si O O O Si O O O O O Hf O O Hf O O O O Hf O O O O O O O Hf O Hf O Hf O O Hf O O Hf Hf Hf Hf O Hf Hf O O Hf O O Hf O O O O O O Hf Hf O Hf O O O O O Hf Hf Hf O O Hf O Hf O O Hf O O O O O Tb Tb Tb O O Tb Tb O O O O Ti O O O Tb O O Ti", "tags": "101101000001100010010001011001010111111110001101100101011110111010010001211112222122122111112211122211121112211212122121211121121212222212211222111111111111111111111", "positions_angstrom": [[0.824, 7.63, 11.791], [8.428, 9.501, 7.332], [7.139, 7.578, 16.115], [3.223, 8.739, 12.027], [6.46, 1.243, 5.856], [9.787, 4.302, 13.033], [7.334, 5.438, 5.573], [0.918, 10.482, 6.37], [5.293, 10.36, 8.1], [8.407, 6.592, 6.031], [3.147, 2.494, 5.939], [2.329, 4.701, 14.463], [7.915, 9.582, 10.933], [2.041, 4.934, 5.909], [6.105, 4.55, 7.822], [6.341, 0.931, 7.448], [5.167, 0.074, 9.702], [0.314, 2.493, 8.183], [7.405, 8.448, 8.028], [2.266, 8.015, 9.569], [0.814, 1.424, 7.092], [8.409, 8.034, 5.201], [5.873, 8.886, 7.639], [4.663, 5.053, 10.166], [0.693, 5.272, 6.777], [4.553, 1.373, 10.504], [5.042, 1.567, 12.023], [3.574, 0.929, 5.984], [9.287, 2.164, 8.576], [5.003, 2.637, 9.544], [3.861, 0.274, 7.46], [2.556, 9.964, 14.475], [2.281, 0.068, 5.472], [1.046, 7.892, 8.486], [2.374, 7.711, 11.192], [6.135, 6.284, 16.183], [0.263, 1.903, 11.071], [9.934, 7.467, 10.946], [9.253, 1.997, 10.286], [8.765, 4.662, 11.876], [2.209, 0.768, 15.353], [7.872, 6.982, 7.523], [10.147, 10.115, 5.421], [5.003, 0.852, 5.186], [6.824, 9.766, 12.05], [10.185, 7.857, 9.381], [0.218, 3.897, 7.442], [6.005, 5.553, 13.254], [2.914, 1.186, 10.61], [9.927, 5.966, 6.006], [1.153, 6.205, 8.004], [5.823, 2.404, 17.738], [7.592, 0.254, 5.195], [3.508, 1.162, 16.268], [3.555, 4.084, 7.95], [6.405, 5.353, 17.514], [2.88, 6.205, 11.54], [7.276, 4.989, 12.456], [1.815, 2.359, 10.68], [6.264, 4.364, 6.191], [3.679, 4.842, 11.457], [8.498, 0.607, 10.601], [9.091, 3.425, 16.028], [4.898, 4.13, 8.863], [2.587, 3.603, 11.449], [6.743, 2.852, 5.741], [3.355, 4.049, 6.324], [1.977, 2.092, 14.437], [0.94, 9.397, 7.574], [4.732, 4.597, 5.635], [8.635, 9.6, 5.723], [7.497, 8.727, 9.617], [4.505, 9.49, 21.999], [2.272, 7.357, 14.884], [3.259, 7.83, 20.158], [3.129, 4.254, 20.252], [9.834, 4.09, 18.015], [7.274, 0.744, 23.758], [1.976, 9.489, 21.793], [0.734, 2.491, 23.381], [7.274, 7.747, 23.77], [5.716, 0.686, 19.692], [7.274, 4.24, 23.765], [4.831, 4.245, 23.807], [4.231, 0.84, 18.219], [4.83, 7.739, 23.81], [4.509, 2.493, 21.994], [8.35, 7.782, 20.125], [8.266, 0.687, 20.167], [8.445, 4.186, 20.097], [0.149, 9.819, 18.892], [0.732, 0.361, 15.953], [5.979, 2.491, 23.387], [9.752, 9.49, 22.002], [2.501, 5.804, 16.132], [3.136, 9.572, 18.171], [7.071, 2.385, 19.686], [4.832, 0.743, 23.81], [7.225, 6.0, 21.81], [5.978, 9.49, 23.391], [6.072, 2.517, 14.709], [8.928, 5.984, 18.269], [7.272, 2.567, 16.265], [0.729, 5.991, 23.383], [1.866, 2.726, 19.705], [1.837, 9.342, 19.725], [0.447, 2.285, 18.357], [3.391, 7.741, 22.278], [5.973, 5.992, 23.391], [0.68, 7.536, 19.792], [5.753, 9.694, 14.865], [8.638, 7.743, 22.292], [5.95, 4.173, 19.723], [7.224, 9.492, 21.805], [7.273, 5.876, 19.549], [4.508, 5.993, 21.991], [10.086, 4.245, 23.812], [0.77, 4.546, 19.424], [2.027, 7.744, 23.757], [0.759, 4.834, 16.664], [9.754, 5.995, 21.997], [2.123, 6.042, 19.648], [7.002, 9.5, 19.672], [2.793, 0.772, 20.019], [3.394, 4.242, 22.275], [5.58, 9.611, 17.626], [3.408, 2.684, 18.434], [1.981, 2.494, 21.793], [5.965, 7.66, 19.342], [2.027, 4.238, 23.75], [4.263, 7.842, 18.205], [3.396, 0.741, 22.276], [8.642, 4.243, 22.29], [10.087, 0.743, 23.81], [9.756, 2.495, 21.998], [0.732, 9.489, 23.382], [8.35, 2.481, 18.139], [8.644, 0.742, 22.287], [2.027, 0.739, 23.746], [5.577, 7.051, 13.11], [9.712, 7.919, 18.412], [1.978, 5.998, 21.797], [10.085, 7.739, 23.814], [7.229, 2.497, 21.804], [4.079, 5.835, 18.727], [2.254, 7.034, 17.794], [0.721, 8.755, 14.8], [0.416, 3.699, 14.678], [4.088, 8.361, 13.936], [4.675, 4.59, 12.782], [9.276, 5.991, 11.056], [9.696, 0.645, 17.538], [3.914, 3.222, 14.635], [8.16, 9.399, 18.004], [10.159, 8.253, 16.523], [4.642, 7.038, 16.283], [6.219, 5.28, 14.89], [6.835, 9.41, 16.305], [8.564, 3.341, 10.885], [9.073, 8.657, 11.632], [3.988, 4.383, 16.51], [6.374, 0.738, 13.415], [7.809, 0.626, 15.954], [1.515, 2.81, 9.181], [4.646, 4.168, 18.333]]}, "structure_after_r2SCAN": {"cell_angstrom": [10.5, 10.5, 29.0], "elements": "O O O O Si O O Si Si Si O O Si O O O O Si Si O O O O O Si Si O Si O O O O O Si Si Si O Si Si Si Si O O O O O O Si O O O O O O O O O O Si Si Si O O Si O O Si O O O Si O O O O O Hf O O Hf O O O O Hf O O O O O O O Hf O Hf O Hf O O Hf O O Hf Hf Hf Hf O Hf Hf O O Hf O O Hf O O O O O O Hf Hf O Hf O O O O O Hf Hf Hf O O Hf O Hf O O Hf O O O O O Tb Tb Tb O O Tb Tb O O O O Ti O O O Tb O O Ti", "tags": "101101000001100010010001011001010111111110001101100101011110111010010001211112222122122111112211122211121112211212122121211121121212222212211222111111111111111111111", "positions_angstrom": [[0.788, 7.686, 11.684], [8.428, 9.501, 7.332], [7.125, 7.884, 15.715], [3.161, 8.843, 11.81], [6.46, 1.243, 5.856], [9.711, 4.329, 12.906], [7.334, 5.438, 5.573], [0.918, 10.482, 6.37], [5.293, 10.36, 8.1], [8.407, 6.592, 6.031], [3.147, 2.494, 5.939], [2.29, 4.623, 14.214], [7.854, 9.549, 10.951], [2.041, 4.934, 5.909], [6.105, 4.55, 7.822], [6.341, 0.931, 7.448], [5.167, 0.098, 9.697], [0.314, 2.493, 8.183], [7.405, 8.448, 8.028], [2.265, 8.039, 9.454], [0.814, 1.424, 7.092], [8.409, 8.034, 5.201], [5.873, 8.886, 7.639], [4.648, 5.144, 10.075], [0.693, 5.272, 6.777], [4.54, 1.391, 10.495], [5.065, 1.623, 11.997], [3.574, 0.929, 5.984], [9.287, 2.164, 8.576], [5.006, 2.664, 9.563], [3.861, 0.274, 7.46], [2.288, 9.947, 14.325], [2.281, 0.068, 5.472], [1.029, 7.895, 8.418], [2.336, 7.753, 11.055], [6.206, 6.549, 15.788], [0.243, 1.89, 11.075], [9.9, 7.48, 10.838], [9.251, 1.977, 10.277], [8.743, 4.689, 11.712], [2.033, 0.932, 14.872], [7.872, 6.982, 7.523], [10.147, 10.115, 5.421], [5.003, 0.852, 5.186], [6.726, 9.732, 12.017], [10.162, 7.913, 9.303], [0.218, 3.897, 7.442], [6.026, 5.694, 12.973], [2.913, 1.191, 10.615], [9.927, 5.966, 6.006], [1.153, 6.205, 8.004], [5.689, 2.611, 17.315], [7.592, 0.254, 5.195], [3.372, 1.358, 15.746], [3.555, 4.084, 7.95], [6.44, 5.545, 17.073], [2.771, 6.243, 11.384], [7.232, 5.122, 12.098], [1.808, 2.357, 10.708], [6.264, 4.364, 6.191], [3.642, 4.934, 11.334], [8.455, 0.621, 10.72], [9.004, 3.787, 15.713], [4.898, 4.13, 8.863], [2.644, 3.635, 11.38], [6.743, 2.852, 5.741], [3.355, 4.049, 6.324], [1.992, 2.023, 13.657], [0.94, 9.397, 7.574], [4.732, 4.597, 5.635], [8.635, 9.6, 5.723], [7.504, 8.728, 9.611], [4.381, 9.704, 21.494], [2.378, 7.315, 14.422], [3.154, 7.995, 19.643], [3.066, 4.476, 19.721], [9.726, 4.333, 17.687], [7.15, 0.957, 23.253], [1.852, 9.702, 21.287], [0.61, 2.704, 22.876], [7.15, 7.96, 23.265], [5.574, 0.901, 19.247], [7.15, 4.453, 23.259], [4.707, 4.458, 23.302], [4.115, 1.034, 17.732], [4.707, 7.952, 23.304], [4.386, 2.706, 21.488], [8.222, 8.025, 19.622], [8.142, 0.899, 19.65], [8.327, 4.421, 19.622], [0.098, 10.035, 18.31], [0.55, 1.109, 15.498], [5.855, 2.704, 22.882], [9.629, 9.703, 21.496], [2.572, 5.842, 15.773], [3.065, 9.776, 17.673], [6.897, 2.591, 19.218], [4.708, 0.956, 23.304], [7.101, 6.213, 21.304], [5.854, 9.704, 22.885], [6.117, 2.795, 14.274], [8.875, 6.243, 17.822], [7.126, 3.148, 15.882], [0.605, 6.204, 22.878], [1.752, 2.944, 19.242], [1.73, 9.534, 19.203], [0.252, 2.516, 18.043], [3.267, 7.954, 21.773], [5.85, 6.205, 22.885], [0.557, 7.756, 19.286], [5.714, 10.074, 14.516], [8.514, 7.956, 21.787], [5.811, 4.406, 19.229], [7.1, 9.706, 21.3], [7.193, 6.123, 19.07], [4.384, 6.206, 21.485], [9.962, 4.458, 23.306], [0.629, 4.748, 19.136], [1.903, 7.957, 23.251], [0.833, 4.933, 16.43], [9.63, 6.208, 21.492], [1.957, 6.25, 19.116], [6.892, 9.715, 19.168], [2.695, 0.976, 19.525], [3.27, 4.455, 21.77], [5.523, 9.841, 17.223], [3.23, 2.861, 17.888], [1.857, 2.707, 21.287], [5.832, 7.806, 18.826], [1.904, 4.451, 23.244], [4.132, 8.025, 17.704], [3.272, 0.954, 21.77], [8.518, 4.456, 21.785], [9.963, 0.956, 23.305], [9.633, 2.708, 21.492], [0.609, 9.702, 22.877], [8.181, 2.764, 17.707], [8.52, 0.956, 21.782], [1.903, 0.952, 23.241], [5.535, 7.173, 12.851], [9.634, 8.186, 17.839], [1.854, 6.211, 21.292], [9.961, 7.952, 23.309], [7.106, 2.71, 21.298], [3.782, 5.962, 17.975], [2.108, 7.347, 17.281], [0.688, 8.511, 14.151], [0.422, 3.572, 14.498], [4.164, 8.616, 13.663], [4.681, 4.74, 12.618], [9.33, 5.982, 10.886], [9.516, 0.964, 17.081], [3.895, 3.124, 14.096], [8.093, 9.65, 17.536], [10.085, 8.484, 15.95], [4.685, 7.221, 15.827], [6.451, 5.474, 14.568], [6.802, 9.736, 15.907], [8.527, 3.317, 10.815], [9.031, 8.614, 11.617], [4.166, 4.446, 15.989], [6.749, 1.014, 13.161], [7.709, 0.993, 15.524], [1.495, 2.796, 9.202], [4.506, 4.277, 17.848]]}, "notes_on_the_results": {"known_limit": "Where our DFT code holds a lanthanide's 4f shell in the core, it uses pslibrary's PAW files with an added f projector. That projector was set by agreement with VASP, so a repeat in VASP isn't wholly independent. "}, "run_times": ["melt and quench of 2 cells with the learned potential PET-MAD, 64 runs (165 atoms): 2,053 to 5,616 s each on 4 vCPUs (AMD EPYC, Intel Xeon).", "r²SCAN relaxation in our DFT code, 128 runs (165 atoms): 130 to 933 s each on 16 vCPUs (AMD EPYC, Intel Xeon).", "HSE06 single point in our DFT code, 4 runs (165 atoms): 661 to 766 s each on 16 vCPUs (AMD EPYC)."]}